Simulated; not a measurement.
{"series": "Cl in place of S at the dislocations of ZnS", "what_changes": "the dislocation", "about": "These values are gathered from the members' own records, and the series may have further members that aren't given here. A pair of members is compared in the methods that have both. The methods disagree on it if two put it in opposite orders, each by more than any stated margin, and it's otherwise too close to tell if one is within that margin. Signs are counted likewise. A percentage is null where the mean size is within the margin. Agreement between methods doesn't show that they're right.", "quantities": [{"quantity": "the binding energy at the best place found, with the Fermi level at mid-gap unless a note says otherwise, in eV (positive for attraction)", "methods_and_checks": ["Plane-wave PAW DFT, on periodic arrays of dislocations 1 to 4 nm apart. r²SCAN relaxed the structures, and the other methods are single points. This kind of calculation missed its small check against measurements. In Si, r²SCAN binds neutral O 44% and neutral B 90% more strongly than measured, and neutral Au 53% more weakly, though measurements average over sites. A weaker check of sites, mostly against images of nitride alloys, passed with 9 of 10: in eight cases in GaN, AlN and diamond (four from one experiment) r²SCAN puts the solute on the observed side of the core, as its size alone would, and in GaN it picks the dislocation that gathers more Al, but not the one that gathers more Mg. Binding energies in other hosts, and the charge levels, are unchecked."], "members": [{"member": "30° Shockley partial (S core)", "note": "Its charge is +1 at the core and +1 in the perfect crystal. Its record lists doubts.", "r²SCAN": 1.4, "HSE06": 1.44, "dielectric-dependent r²SCAN hybrid": 1.46}, {"member": "30° Shockley partial (Zn core)", "note": "Its charge is +1 at the core and +1 in the perfect crystal. Its record lists doubts."}, {"member": "perfect screw dislocation (shuffle set)", "note": "Its charge is +1 at the core and +1 in the perfect crystal. Its record lists doubts.", "r²SCAN": 0.6, "HSE06": 0.44, "dielectric-dependent r²SCAN hybrid": 0.57}]}]}